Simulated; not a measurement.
{"fragment": "CH2CCHC", "formula": "C4H3", "face": "Ir(111)", "about": "Part of a network of reactions for the thermal atomic layer deposition of Ir on itself. The slab was cut from the crystal at rev-vdW-DF2's lattice (a = 3.859 Å), and is 11.1 Å thick, with its lowest 67% of atoms held. In rev-vdW-DF2's tests of this slab with Cl, CO and an adatom, a finer k-mesh than the energies' moved an energy of adsorption by up to 0.02 eV (1.0%), a wider cell (where the site was the same) by 0.05 eV (2.3%), and more held layers by 0.06 eV (2.9%), where the percentages are of those energies' mean size.", "method": "Plane-wave PAW DFT. rev-vdW-DF2 made the structures and vibrations, from starts that learned potentials proposed, and r²SCAN+rVV10, optB88-vdW and RPBE are single points on those structures. optB88-vdW is close kin to rev-vdW-DF2, so their agreement shows little, and RPBE has no dispersion, so it binds large fragments too weakly. A star marks what is adsorbed. Each fragment is alone in its cell on a clean face, where a film that grows is crowded and rough. Energies are electronic, with no zero-point energy unless they say so. The slab is Ir96, with its lowest 64 atoms held, in a cell of 1.03 nm² by 27.5 Å, with a dipole correction. Its k-mesh is 2×2 shifted for structures and 3×3 shifted for energies, which are extrapolated from a Gaussian smearing of 0.2 eV. Each energy had a search for lower electronic states. rev-vdW-DF2's also tested for a magnet, and the other methods have spin only where it found one. Free molecules and solids were relaxed in rev-vdW-DF2 too, in cells and meshes of their own, and each method has one cutoff for them and the slab. Atoms count as bonded within 1.22 times the sum of their covalent radii plus 0.1 Å, and hollows of different stacking aren't told apart. Wavenumbers are with the slab held still, so by the reduced mass the stretch of a bond to one of its atoms is too low, by up to about half where that atom is much the lighter.", "search": "The learned potential PET-MAD relaxed 112 starts, which were made by docking it at random sites. It then tried 64 changes to the lowest. Another learned potential relaxed 144 more starts. DFT relaxed 2 of the proposed structures.", "known_errors": ["Against 9 binding energies of H, O and small molecules on Ru, Rh and Ir, derived from measurements, the mean absolute error was 0.33 eV (29% of the mean size) in rev-vdW-DF2, 0.49 (43%) in r²SCAN+rVV10, 0.33 (29%) in optB88-vdW and 0.29 (25%) in RPBE. In rev-vdW-DF2, all of them were too strong. RPBE's error is mostly that of NH₃ and two alkanes, which it binds too weakly or not at all. In rev-vdW-DF2, 7 differences between them of over 0.2 eV (0.61 on average) were 25% off, and 100% had the right sign. So rev-vdW-DF2 missed our pass mark (0.2 eV and 25%, with differences under 50% off and 85% right in sign). Trends between faces are barely tested. No measured case had a halogen, a precursor or a large ligand, or was on Mo or a compound.", "A random 75 early fragments were searched again, about three times as hard and from another seed. In rev-vdW-DF2 that found a state over 0.1 eV lower (3% of a mean formation energy) in 6 of them, by at most 0.8 eV. The larger ones among them had had about 50 to 65 starts on PET-MAD, where later ones have 112."], "first_starts_that_became_something_else_on_PET-MAD": {"CH2CCCH*": 1}, "formation_energy_eV": {"reaction": "4 CH4(g) → CH2CCHC* + 6.5 H2(g)", "rev-vdW-DF2": 3.56, "r²SCAN+rVV10": 3.83, "optB88-vdW": 3.73, "RPBE": 5.06, "range": "1.50 eV, 37% of their mean size (0.27 eV without RPBE)", "signs": "agree"}, "in_rev-vdW-DF2": {"bonded": "C to 3 Ir; C to 1 Ir (×2); C to 2 Ir", "bonds_to_the_slab_Å": {"C1–Ir(s)": [1.97, 2.02, 2.13], "C2–Ir(s)": [2.2], "C4–Ir(s)": [2.06, 2.3], "C5–Ir(s)": [2.15]}, "own_bonds_Å": {"C1–C2": 1.44, "C2–H3": 1.1, "C2–C4": 1.45, "C4–C5": 1.47, "C5–H6": 1.1, "C5–H7": 1.1}, "bader_charge_e": -0.54, "bader_charges_e": {"C1": -0.37, "C2": -0.06, "H3": 0.08, "C4": -0.18, "C5": -0.1, "H6": 0.05, "H7": 0.03}, "work_function_eV": {"clean": 5.75, "with_it": 5.13}, "d_band_centre_of_the_bonded_atoms_when_clean_eV": -2.13, "largest_move_of_a_slab_atom_Å": 0.14, "wavenumbers_cm-1": "202 257 328 418 457 465 513 570 624 721 845 951 985 1073 1130 1185 1279 1400 2954 3038 3039", "poses_and_their_eV_above_it_on_the_structures_mesh": [["C to 3 Ir; C to 1 Ir (×2); C to 2 Ir", 0.0], ["C to 3 Ir; C to 1 Ir (×2); C to 2 Ir", 0.06]], "structure_Å": "C1 0.00 0.00 1.26; C2 0.27 1.14 2.10; H3 -0.40 1.43 2.92; C4 1.37 2.00 1.71; C5 1.42 3.40 2.14; H6 2.38 3.73 2.55; H7 0.57 3.75 2.76; Ir(s) -1.52 -0.73 0.13; Ir(s) 1.33 -0.79 0.03; Ir(s) -0.19 1.73 0.04; Ir(s) 2.62 1.62 0.13; Ir(s) 1.25 4.08 0.11"}, "run_times": ["a search for a fragment's poses with the learned potential PET-MAD (103 atoms): 568 s on 16 vCPUs (Intel Xeon).", "relaxations with a learned potential, and not DFT (103 atoms): 19 s on one shared H100.", "rev-vdW-DF2 relaxation of a slab, 3 runs (96 to 103 atoms): 58 to 288 s each on 16 vCPUs (AMD EPYC, Intel Xeon).", "rev-vdW-DF2 single point on a slab, with a search for lower electronic states, 3 runs (96 to 103 atoms): 30 to 457 s each on 16 vCPUs (AMD EPYC).", "r²SCAN+rVV10 single point on a slab, with a search for lower electronic states, 2 runs (96 to 103 atoms): 206 to 258 s each on 16 vCPUs (AMD EPYC).", "optB88-vdW single point on a slab, with a search for lower electronic states, 2 runs (96 to 103 atoms): 52 to 74 s each on 16 vCPUs (AMD EPYC).", "RPBE single point on a slab, with a search for lower electronic states, 2 runs (96 to 103 atoms): 39 to 94 s each on 16 vCPUs (AMD EPYC, Intel Xeon).", "rev-vdW-DF2 force constants of an adsorbate by finite differences in the DFT code, 2 runs (103 atoms): 508 to 515 s each on 16 vCPUs (AMD EPYC)."]}